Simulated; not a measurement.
{"formula": "CaSiO3", "space_group": "P-1", "property": "point defect", "of": {"defect": "Cl on O's site", "site": ["O", "2i", 0.2358, 0.6328, 0.5199]}, "method": {"name": "DD-RSH-CAM supercell at one k-point, with the atoms held where r²SCAN left them after a search in PBEsol, and corrected for its size", "program": "VASP 6.6.1, with our DFT code for the band gap and the permittivities, and pydefect 0.10.1 for the correction", "known_error": "Seventeen donors' levels were 0.19 eV from measured ones on average, but the six deeper than 0.1 eV were 0.4 off and the worst 1.7."}, "notes": ["A charge more negative than −1 would be unusual for this defect, and isn't counted. Its last electrons may be trapped on the host's atoms beside it.", "Only the nearest neighbours are listed, so longer bonds may be left out.", "In our tests on nine oxides of Zn, Cd or main-group metals, DD-RSH-CAM's gap was always wider than the measured one, by 0.7 eV on average. So this gap may be too wide, and levels may lie nearer one edge or both than is given.", "The remaining notes are on the crystal's structure and ground state.", "The gap in r²SCAN is typically 20 to 30% too narrow, by our tests."], "caution": "Some of these results are doubtful; see the notes after them.", "values": {"host_band_gap_eV": 9.05, "stable_charges": [1, -1], "further_charges_may_be_stable": true, "transition_levels": [{"charges": "+1/-1", "above_valence_band_eV": 6.75, "below_conduction_band_eV": 2.3}]}, "structure": {"cell": {"a": 7.075, "b": 7.32, "c": 7.925, "alpha": 103.42, "beta": 95.33, "gamma": 90.05}, "sites": [["Ca", "2i", 0.0289, 0.2509, 0.0054], ["Ca", "2i", 0.2602, 0.9235, 0.6996], ["Ca", "2i", 0.2633, 0.4293, 0.7039], ["Si", "2i", 0.2302, 0.5462, 0.3152], ["Si", "2i", 0.2308, 0.1119, 0.3149], ["Si", "2i", 0.4434, 0.7763, 0.103], ["O", "2i", 0.0346, 0.5634, 0.1983], ["O", "2i", 0.0357, 0.036, 0.1963], ["O", "2i", 0.2348, 0.1266, 0.5183], ["O", "2i", 0.2358, 0.6328, 0.5199], ["O", "2i", 0.2724, 0.3208, 0.2801], ["O", "2i", 0.2998, 0.731, 0.9288], ["O", "2i", 0.3298, 0.2267, 0.9021], ["O", "2i", 0.4063, 0.6293, 0.2296], ["O", "2i", 0.4075, 0.9877, 0.2273]], "relaxed_in": "r²SCAN", "starting_structure": "a measured one from the Crystallography Open Database"}, "ground_state": {"method": "r²SCAN", "program": "our DFT code", "energy_above_hull_meV_per_atom": 0, "magnetic_order": "none"}, "notes_on_the_results": {"notes": ["Charges from +1 to −3 were calculated, in a supercell of 60 atoms whose images lie 9.5 Å apart. There, at one mean-value k-point, away from Γ, VASP relaxed 20 defect structures with PBEsol, and then, with r²SCAN, the best at each charge that the defect held. A relaxation stops, often at its first step in the second functional, once it is predicted to gain under 4 meV more in the first or 8 meV in the second, and that gain is counted. One that runs out of steps may have up to 50 meV left. The size correction (after Kumagai and Oba) uses a static permittivity of 6.8 to 7.3 by axis. Of three sites it is on the one that is lowest at a charge of +1, by 0.19 and 1.00 eV in PBEsol. Its other charges were started only there, and on another site its levels may differ. Of the nine sites that O has, only three were calculated.", "VASP then ran DD-RSH-CAM on five of the defect's structures and on the perfect cell, with the atoms held. Those are the states that were stable in r²SCAN or might become so, and the hybrid hasn't tested any other charge. The valence-band top is the perfect cell's highest level, moved by r²SCAN's step from its k-point to the true top, and the gap of 9.1 eV is DD-RSH-CAM's by our DFT code. DD-RSH-CAM's share of exact exchange falls from 100% at short range to 37% at long range, which is the inverse of the crystal's electronic permittivity, and is half way between at 0.3 Å.", "As the Fermi level rises through the gap, the defect's charge seems to go from +1 to −1, then −3. (+1/−1) lies 6.75 eV above the valence-band top and 2.30 eV below the conduction-band bottom. It takes more than one electron at once (negative U), and there the charge 0 lies 0.25 eV higher. (−1/−3) isn't settled, and came out 8.88 eV above the valence-band top and 0.17 eV below the conduction-band bottom. It takes more than one electron at once (negative U), and there the charge −2 lies 0.16 eV higher.", "Counting from the valence-band top, the study from r²SCAN's energies, in HSE06's gap of 6.7 eV, has (+1/−1) at 4.91 eV. That puts (+1/−1) 1.75 eV below HSE06's conduction-band bottom.", "At a charge of +1, it has 1 Si at 2.11 Å and 2 Ca at 2.57 to 2.69 Å, where O had 1 Si at 1.60 Å and 2 Ca at 2.27 to 2.31 Å, and lies 0.7 Å off the site. At a charge of −1, it has 3 Ca at 2.60 to 2.81 Å, 3 Si at 2.64 to 2.92 Å and 7 O at 2.65 to 3.05 Å, where O had 1 Si at 1.60 Å, 2 Ca at 2.27 to 2.31 Å and 2 O at 2.64 to 2.69 Å, and lies 1.7 Å off the site. At a charge of −3, it has 3 Ca at 2.59 to 2.69 Å, 3 Si at 2.59 to 2.82 Å and 6 O at 2.77 to 2.94 Å, where O had 1 Si at 1.60 Å, 2 Ca at 2.27 to 2.31 Å and 1 O at 2.74 Å, and lies 1.5 Å off the site, and one Si atom has moved 1.1 Å towards the defect's site.", "At a charge of −3, DD-RSH-CAM leaves a force of 1.3 eV/Å, net of any in the perfect cell, on an atom, so that state might gain up to some tenths of an eV by relaxing.", "That near the conduction-band bottom, and at so high a charge, (−1/−3) may not lie in the gap at all, given the error of the correction for the cell's size."]}, "run_times": {"this_property": ["Our DFT code, r²SCAN DFPT permittivity and Born charges with their ground state (30 atoms, 24 k-points, further k-points of its own for the field's response): 25 s on 16 vCPUs (AMD EPYC).", "Our DFT code, RPA@r²SCAN dielectric matrix at one q-point with its ground state (30 atoms, 2 k-points, 1,658 empty bands, 150 eV screening cutoff): 55 s on 16 vCPUs (AMD EPYC).", "Our DFT code, DD-RSH-CAM single point (30 atoms, 18 k-points): 3.3 min on 16 vCPUs (AMD EPYC).", "Our DFT code, DD-RSH-CAM's screened stand-in single point with band energies (30 atoms, 18 k-points, bands at 1 k-point): 3.1 min on 16 vCPUs (AMD EPYC).", "Our DFT code, r²SCAN single point (30 atoms, 24 k-points): 17 s on 4 vCPUs (AMD EPYC).", "Our DFT code, HSE06 single point with band energies (30 atoms, 18 k-points, bands at 1 k-point): 2.3 min on 16 vCPUs (AMD EPYC).", "Our DFT code, r²SCAN single point with band energies (30 atoms, 48 k-points, bands at 4 k-points): 10 s on 16 vCPUs (AMD EPYC).", "Our DFT code, r²SCAN DFPT Γ-point phonons, permittivity and Born charges with their ground state (30 atoms, 24 k-points, further k-points of its own for the field's response): 79 s on 16 vCPUs (Intel Xeon).", "pydefect, finite-size charge corrections, 25 runs: 2 to 6 s each on 4 vCPUs, summing to 64 s.", "Its runs, timed or not, include those on the perfect crystal, and the semilocal search for the defect's structures."]}}